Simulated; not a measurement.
{"formula": "PtGeO4", "space_group": "P2/m", "property": "elastic stiffness", "method": {"name": "r²SCAN, from the stresses under strains of about 1% with the atoms relaxed, at 0 K", "program": "dft", "known_error": "In our tests of r²SCAN on semiconductors and insulators without moments, the bulk modulus was typically 6% from the measured one (167 crystals), and the shear modulus 4%, mostly too high (57). The strained cells have tetrahedra with Blöchl's correction."}, "notes": ["The constants are the independent ones, in Voigt's notation, with x along a and y in the plane of a and b.", "The first three moduli are a polycrystal's, as Hill's means of Reuss's and Voigt's bounds, and they give the sound speeds and the Debye temperature. The hydrostatic bulk modulus is a single crystal's, in the limit of zero pressure. The minimum conductivity is Cahill's estimate of what vibrations alone would carry in the same solid fully disordered, at high temperature, and isn't the crystal's.", "An elastically stable crystal can still have unstable vibrations.", "The values leave out spin–orbit coupling."], "caution": "Some of these results are doubtful; see the notes after them.", "values": {"bulk_modulus_GPa": 248, "shear_modulus_GPa": 116, "young_modulus_GPa": 302, "poisson_ratio": 0.3, "elastically_stable": true, "elastic_constants_GPa": {"C11": 291, "C12": 134, "C13": 247, "C22": 530, "C23": 182, "C33": 342, "C44": 150, "C55": 251, "C66": 137, "C15": -45.8, "C25": 63.1, "C35": -35.7, "C46": 68.2}, "density_g_per_cm3": 9.08, "hydrostatic_bulk_modulus_GPa": 243, "bulk_modulus_bounds_GPa": [243, 254], "shear_modulus_bounds_GPa": [84.9, 148], "universal_anisotropy_index": 3.7, "bulk_over_shear_modulus": 2.14, "young_moduli_along_x_y_z_GPa": [112, 405, 123], "linear_compressibilities_along_x_y_z_per_TPa": [2.48, 1.01, 0.63], "longitudinal_sound_speed_km_per_s": 6.67, "transverse_sound_speed_km_per_s": 3.58, "mean_sound_speed_km_per_s": 3.99, "debye_temperature_K": 550, "minimum_lattice_thermal_conductivity_W_per_m_K": 1.6}, "structure": {"cell": {"a": 4.441, "b": 3.027, "c": 4.512, "beta": 90.16}, "sites": [["Pt", "1a", 0, 0, 0], ["Ge", "1h", 0.5, 0.5, 0.5], ["O", "2m", 0.3041, 0, 0.6741], ["O", "2n", 0.2172, 0.5, 0.1892]], "relaxed_in": "r²SCAN", "starting_structure": "a calculated one from the Open Quantum Materials Database"}, "ground_state": {"method": "r²SCAN", "program": "dft", "energy_above_hull_meV_per_atom": 41, "magnetic_order": "none"}, "notes_on_the_results": {"notes": ["The crystal is so anisotropic that its polycrystal's shear modulus, and what follows from that, is only a rough guide.", "The remaining notes are on the crystal's structure and ground state.", "In r²SCAN, a gap as narrow as this crystal's is often half the real one, or less."]}, "run_times": {"this_property": ["r²SCAN relaxation in a fixed cell for the elastic constants, 8 runs (6 atoms, 4,950 k-points): from 22 s (5 steps) to 40 s (4 steps) on 16 vCPUs, summing to 4.2 min."]}}